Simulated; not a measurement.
{"stack_from_the_bottom_up": "W(110) | about 12 S atoms per nm² | W(110)", "subject": "The electrical resistance and the adhesion of a join that holds foreign atoms, such as an etch, a precursor or the air leaves, as at the floor of a via in a chip's wiring.", "series": ["Conductors on both sides of about 12 S atoms per nm² (what changes is the conductor)", "S between two crystals of W(110) (what changes is its amount)", "About 12 foreign atoms per nm² between two crystals of W(110) (what changes is their element)"], "method": {"structure": "Plane-wave PAW r²SCAN in our DFT code, at 0 K, with a smooth cutoff centred on 450 eV and no spin–orbit coupling. The slab has 87 atoms and 57 Å², with vacuum beyond it and a dipole correction. Its crystals share one plane lattice, at which each bulk was relaxed along the normal. Each lead's outer planes keep that bulk's spacing, and the upper ones move as one block. The rest was relaxed with 14 k-points in the plane and 0.2 eV of Gaussian smearing, without spin.", "search": "The learned potentials PET-MAD-XS and PET-MAD proposed forms, in 1,170 relaxations and short anneals. Those varied each crystal's translation and twin, the foreign atoms' places, and the number of each lead's atoms at its face (by whole formula units), which come from or go to its bulk. 3 of 4 independent searches ended within 0.01 J/m² of PET-MAD's lowest. r²SCAN relaxed 12 forms, and the lowest that kept both leads' crystals whole is given, whose start PET-MAD had put 0.30 J/m² over its own. The faces, their orientation and the repeat were chosen, and the foreign atoms were kept at the join and from forming a gas's molecules, so their loss wasn't tried.", "resistance": "Landauer transmission at zero bias between two semi-infinite perfect crystals, from plane-wave PAW DFT in our DFT code, in r²SCAN, PBEsol, LAK (the meta-GGA of Lebeda, Aschebrock and Kümmel) and PBEsol+SOC (with spin–orbit coupling), all on one structure. The junction's potential comes from a slab of 167 atoms, with about 15 Å or more of each crystal, k-points that span 38 Å or more, a Gaussian smearing of 0.1 eV and no search for lower electronic states. Each crystal's potential comes from a bulk run of its own. The plane waves fade out smoothly around 330 eV in r²SCAN, 330 eV in PBEsol, 570 eV in LAK and 330 eV in PBEsol+SOC. The conductance per area, G, is averaged over the electrons' energies at 300 K, with the atoms at rest, and is summed over 1,523 inequivalent k-points in r²SCAN, which the program refined. With G₁ and G₂ the perfect crystals' ballistic conductances, the specific resistance is 1/G − (1/G₁ + 1/G₂)/2, a formula that takes the arriving electrons' directions to be randomised. 1 fΩ m² is 10⁻¹⁵ Ω m².", "adhesion": "The work of separation is the least that was found for a cut at the join, with the foreign atoms free to take any place on either face, so a fast crack may need more. The leads' atoms only relax after each such move, though that can rebuild a face. None comes from or goes to the bulk on parting, so the faces keep any vacancies of the join. The potentials relaxed 686 partings, and r²SCAN their best 6. Those came from two independent searches, whose works agreed within 0.01 J/m². They tried other places for the foreign atoms only in cuts that ran among them or within about a plane of the nearest, though then from any depth, and only relaxed the other cuts. Each half keeps the stack's plane lattice, and was shaken and relaxed by r²SCAN, with no other search for reconstructions. The energies are single points with 30 k-points and 0.15 eV of smearing, extrapolated to none, each with a search for lower electronic states, which tries other magnetic orders in r²SCAN only. PBEsol and RPBE use r²SCAN's structures, scaled evenly to their own mean volume of the two leads."}, "checks_and_errors": {"resistance": "This method missed its lab check. On sharp joins of 27 pairs of elemental metals, the main method differed from the resistances measured in cold, mostly sputtered multilayers by a factor of 1.8 on average, with 16 too high, and several off by over threefold. A magnet counted by a quarter of the sum of its two spins' resistances. Without the 4 pairs that mix most in those samples the mean factor was 1.6. Where two pairs' measurements differ by over 75%, it ordered them rightly 83% of the time. Through a layer of h-BN it was many orders of magnitude under the one measurement, whose transferred sheet may not have been in clean contact. We found no usable measurement for a conducting liner, a residue or a compound's join. As a second code, SIESTA with TBtrans repeated 88 of our smaller junctions in PBEsol, on the same structures and by the same formula. Of those, 53 had a liner or residue, and 81 were drawn at random. It gave no result on 2 more. It hadn't finished 2 more. Our DFT code's whole resistance differed from SIESTA's by a median 1.9%, and by at most 17%.", "adhesion": "Works of adhesion missed our lab check, on 12 similar pairs, nearly all with Cu. Clean cells at 0 K differed from the measurements, most of which were made hot, by 99% of their size on average (10 too high).", "our_tests_of_these_stacks": "In 12 stacks, longer leads with refined k-points moved the resistance by under 4%, but by 9% through graphene. In eight, denser k-points moved the work by under 1%. The structure is far less sure. Nearly tied forms have differed twofold in resistance. In ten such joins a repeat of 1.6 to 2 times the area, with nearly the same amount, changed the resistance by a median 11% and by up to 33%. It changed the work by a median 11% and by up to 43%, except that the weakest join's doubled. Those changes include any misses of the searches. In 12 drawn at random, a search of twice the effort from another seed ended over 0.01 J/m² lower twice and higher twice, by up to 0.09 J/m² (about 4% of a typical work). ", "limits": "A join with foreign atoms is in the lowest form that was found with the conductors' faces free to rearrange, and not as a process would leave it. Leads of one conductor are aligned or twinned, so their clean join has no ordinary grain boundary and little or no resistance, whereas two conductors' has its own. The repeat is too small for wide islands. Semilocal functionals can make an oxide or a halide conduct too well."}, "layers_in_r²SCAN": {"lower W": {"crystal": "bcc", "surface_cells": 8, "principal_strains_in_the_plane_percent": [0.0, 0.0], "strain_along_the_normal_percent": 0.0}, "S": {"atoms": {"S": 7}, "atoms_per_nm2": 12.3, "range_of_their_heights_A": 2.7}, "upper W": {"crystal": "bcc", "surface_cells": 8, "principal_strains_in_the_plane_percent": [0.0, 0.0], "strain_along_the_normal_percent": 0.0, "least_angle_between_its_closest_rows_and_those_of_the_crystal_below_deg": 0}, "the_conductor's_atoms_at_the_join_beyond_two_perfect_faces": 0}, "resistance": {"by_method": {"r²SCAN": {"specific_resistance_fOhm_m2": 37.7, "conductance_per_fOhm_m2": 0.02571, "perfect_crystal's_ballistic_conductance_per_fOhm_m2": 0.802, "percent_of_channels_reflected": 96.8, "program's_estimate_of_the_k_sum's_error_in_the_conductance_percent": 1.0}, "PBEsol": {"specific_resistance_fOhm_m2": 30.4, "conductance_per_fOhm_m2": 0.03174, "perfect_crystal's_ballistic_conductance_per_fOhm_m2": 0.89, "percent_of_channels_reflected": 96.4, "change_in_the_resistance_on_every_other_k_point_percent": 0.4}, "LAK": {"specific_resistance_fOhm_m2": 39.7, "conductance_per_fOhm_m2": 0.02433, "perfect_crystal's_ballistic_conductance_per_fOhm_m2": 0.697, "percent_of_channels_reflected": 96.5, "change_in_the_resistance_on_every_other_k_point_percent": 4.1}, "PBEsol+SOC": {"specific_resistance_fOhm_m2": 32.9, "conductance_per_fOhm_m2": 0.02919, "perfect_crystal's_ballistic_conductance_per_fOhm_m2": 0.75, "percent_of_channels_reflected": 96.1, "program's_estimate_of_the_k_sum's_error_in_the_conductance_percent": 1.0}}, "range_across_methods_as_percent_of_their_mean": 26.4, "what_it_adds_to_a_via_of_10_by_10_nm_in_r²SCAN_ohm": 377}, "adhesion": {"the weakest cut": {"work_of_separation_J_m2": {"r²SCAN": 0.08, "PBEsol": 0.06, "RPBE": -0.1}, "S_atoms_on_each_half": {"lower": 3, "upper": 4}, "outer_layers_of_each_relaxed_half_ending_at_its_face": {"lower": "8 W / 8 W / 3 S", "upper": "8 W / 8 W / 4 S"}, "work_functions_of_the_parted_faces_in_r²SCAN_eV": {"lower half": 4.96, "upper half": 4.91}}}, "other_low_forms": [{"r²SCAN_energy_over_the_given_form_J_m2": 0.042, "r²SCAN_specific_resistance_fOhm_m2": 92.1}, {"r²SCAN_energy_over_the_given_form_J_m2": 0.058, "r²SCAN_specific_resistance_fOhm_m2": 32.7}], "with_copper_for_comparison": {"Cu(111) | about 12 S atoms per nm² | Cu(111)": {"specific_resistance_fOhm_m2": {"r²SCAN": 4.55, "PBEsol": 3.68, "LAK": 5.47}, "work_of_separation_J_m2": {"r²SCAN": 0.66, "PBEsol": 0.71, "RPBE": 0.22}, "notes": ["On parting, 2 Cu of the leads moved by over 1 Å (up to 2.3), and the work includes whatever that rebuilding gains."]}}, "bonds_and_charges_in_r²SCAN": {"S": {"its_atoms": {"S": {"atoms": 7, "mean_bader_charge_e": -0.83}}, "their_neighbours": {"S-S": {"shortest_A": 3.33}, "S-W": {"shortest_A": 2.38, "within_3.0_A": {"for_each_atom": 3.0, "mean_A": 2.43}}}, "the_leads'_atoms_that_it_touches_beyond_that_range": {"W": {"atoms": 15, "mean_bader_charge_e": 0.33}}}, "the leads' deeper relaxed planes": {"lower W": {"W": {"atoms": 16, "mean_bader_charge_e": 0.03}}, "upper W": {"W": {"atoms": 16, "mean_bader_charge_e": 0.03}}}, "net_bader_charge_e_per_nm2": {"S": -10.2}}, "notes": ["From the bottom up, the repeat's layers of atoms around the S are 8 W / 8 W / 3 S / 4 S / 8 W / 8 W, with 2.2, 1.7, 2.7, 1.7 and 2.2 Å between their mean heights. One plane there is crossed by no bond of under 3.16 Å between the leads' atoms.", "A small or negative work, as in r²SCAN, PBEsol and RPBE, is unsure, since these methods have no long-range dispersion and only r²SCAN relaxed the gap. A negative one can mean that the rearranged halves lie lower, or that the faces repel at that gap in that method."], "structure": {"about": "The relaxed slab. Its first 16 atoms and its next 16 are perfect crystal, which the lower and the upper lead continue.", "cell_A": [[7.7624, 0.0, 0.0], [2.5875, 7.3185, 0.0], [0.0, 0.0, 38.0]], "atoms_A": [["W", 5.175, 3.659, 8.741], ["W", 5.175, 6.404, 8.741], ["W", 2.587, 1.83, 8.741], ["W", 2.587, 4.574, 8.741], ["W", 0.0, 0.0, 8.741], ["W", 7.762, 2.744, 8.741], ["W", 7.762, 5.489, 8.741], ["W", 5.175, 0.915, 8.741], ["W", 6.469, 4.574, 6.5], ["W", 3.881, 0.0, 6.5], ["W", 3.881, 2.744, 6.5], ["W", 3.881, 5.489, 6.5], ["W", 1.294, 0.915, 6.5], ["W", 1.294, 3.659, 6.5], ["W", 9.056, 6.404, 6.5], ["W", 6.469, 1.83, 6.5], ["W", 8.204, 2.973, 28.319], ["W", 8.204, 5.717, 28.319], ["W", 5.617, 1.143, 28.319], ["W", 5.617, 3.888, 28.319], ["W", 5.617, 6.632, 28.319], ["W", 3.029, 2.058, 28.319], ["W", 3.029, 4.803, 28.319], ["W", 0.442, 0.229, 28.319], ["W", 6.91, 2.058, 30.56], ["W", 6.91, 4.803, 30.56], ["W", 4.323, 0.229, 30.56], ["W", 4.323, 2.973, 30.56], ["W", 4.323, 5.717, 30.56], ["W", 1.735, 1.143, 30.56], ["W", 1.735, 3.888, 30.56], ["W", 9.498, 6.632, 30.56], ["W", 1.257, 0.88, 15.401], ["W", 1.331, 3.666, 15.473], ["W", 9.103, 6.428, 15.401], ["W", 6.487, 1.801, 15.422], ["W", 6.456, 4.546, 15.463], ["W", 6.453, 7.281, 15.475], ["W", 3.91, 2.747, 15.462], ["W", 3.857, 5.524, 15.385], ["W", 2.571, 1.83, 13.224], ["W", 2.593, 4.566, 13.252], ["W", 0.006, -0.007, 13.163], ["W", 7.764, 2.757, 13.256], ["W", 7.769, 5.505, 13.223], ["W", 5.165, 0.917, 13.257], ["W", 5.183, 3.649, 13.196], ["W", 5.184, 6.396, 13.254], ["W", 3.88, 2.746, 10.995], ["W", 3.884, 5.485, 10.968], ["W", 1.296, 0.916, 10.995], ["W", 1.292, 3.661, 10.984], ["W", 9.054, 6.403, 10.996], ["W", 6.468, 1.832, 10.972], ["W", 6.468, 4.576, 10.995], ["W", 3.88, 0.003, 10.984], ["W", 4.324, 5.717, 21.607], ["W", 1.741, 1.136, 21.616], ["W", 1.735, 3.887, 21.611], ["W", 9.493, 6.636, 21.618], ["W", 6.91, 2.057, 21.607], ["W", 6.914, 4.794, 21.616], ["W", 4.324, 0.229, 21.608], ["W", 4.316, 2.982, 21.612], ["W", 3.04, 4.788, 23.866], ["W", 0.442, 0.228, 23.803], ["W", 8.193, 2.986, 23.865], ["W", 8.204, 5.717, 23.803], ["W", 5.627, 1.129, 23.864], ["W", 5.616, 3.887, 23.801], ["W", 5.607, 6.647, 23.865], ["W", 3.03, 2.058, 23.801], ["W", 1.735, 3.887, 26.061], ["W", 9.5, 6.629, 26.084], ["W", 6.91, 2.058, 26.062], ["W", 6.908, 4.805, 26.084], ["W", 4.323, 0.229, 26.06], ["W", 4.325, 2.97, 26.084], ["W", 4.323, 5.717, 26.062], ["W", 1.733, 1.146, 26.084], ["S", 5.524, 3.165, 17.212], ["S", 7.624, 5.835, 17.172], ["S", 2.295, 2.093, 17.171], ["S", 5.316, 7.054, 19.864], ["S", 7.904, 3.395, 19.868], ["S", 3.318, 4.392, 19.864], ["S", 5.926, 0.71, 19.866]]}, "run_times": ["r²SCAN relaxation of a bulk crystal, in our DFT code (1 atoms): 5 s on 8 vCPUs (AMD EPYC).", "r²SCAN relaxation of the bulk crystals on their common plane lattice, in our DFT code (1 atoms): 11 s on 16 vCPUs (AMD EPYC).", "search for the stack's forms with the learned potentials PET-MAD-XS and PET-MAD, 4 runs (86 atoms): 1,000 to 1,471 s each on 16 vCPUs (AMD EPYC, Intel Xeon).", "r²SCAN relaxation of the stack, in our DFT code, 12 runs (85 to 88 atoms): 330 to 1,446 s each on 16 vCPUs (AMD EPYC, AMD EPYC 9755, Intel Xeon, Intel Xeon 6975P-C).", "r²SCAN single point of a strained bulk crystal, in our DFT code (1 atoms): 15 s on 16 vCPUs (AMD EPYC).", "r²SCAN single point, in our DFT code, 5 runs (43 to 87 atoms): 310 to 2,530 s each on 16 vCPUs (AMD EPYC, Intel Xeon).", "search for the weakest cut with the learned potentials PET-MAD-XS and PET-MAD, 2 runs (87 atoms): 211 to 217 s each on 16 vCPUs (AMD EPYC).", "r²SCAN relaxation of one of the parted halves, in our DFT code, 12 runs (42 to 45 atoms): 44 to 172 s each on 16 vCPUs (AMD EPYC, Intel Xeon).", "PBEsol relaxation of a bulk crystal, in our DFT code (1 atoms): 4 s on 8 vCPUs (AMD EPYC).", "PBEsol single point, in our DFT code, 3 runs (43 to 87 atoms): 180 to 627 s each on 16 vCPUs (AMD EPYC, Intel Xeon).", "RPBE relaxation of a bulk crystal, in our DFT code (1 atoms): 5 s on 8 vCPUs (AMD EPYC).", "RPBE single point, in our DFT code, 3 runs (43 to 87 atoms): 273 to 1,317 s each on 16 vCPUs (Intel Xeon).", "r²SCAN transmission in our DFT code, 5 runs (167 atoms): 68 to 680 s each on one H100.", "PBEsol transmission in our DFT code (167 atoms): 63 s on one H100.", "LAK transmission in our DFT code (167 atoms): 98 s on one H100.", "PBEsol+SOC transmission in our DFT code, 2 runs (167 atoms): 375 to 2,461 s each on one H100."]}